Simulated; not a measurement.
{"formula": "BaSb2F8", "space_group": "C2/m", "property": "surface energy and band edges", "of": {"face": "(0 0 1)", "termination": "half a plane of Ba, with F at 0.49 Å beneath it as cut"}, "method": {"name": "r²SCAN+rVV10 on a slab", "program": "dft"}, "notes": ["The cut leaves half of one plane on each side, and a face that ends in a whole plane can have very different values.", "The cut breaks 12.7 Ba–F (2.65 to 3.01 Å) bonds per nm², for the two new faces together.", "The slab is bare and stoichiometric. A learned potential (PET-OMat) chose its cut and starting positions, from which r²SCAN+rVV10 relaxed it, with its middle held.", "The values leave out spin–orbit coupling.", "The remaining notes are on the crystal's structure and ground state.", "The gap of a halide in r²SCAN+rVV10 is typically 25 to 35% too narrow, by our tests."], "caution": "Some of these results are doubtful; see the notes after them.", "values": {"surface_energy_J_per_m2": null, "ionisation_energy_eV": null, "electron_affinity_eV": null}, "structure": {"cell": {"a": 11.648, "b": 6.778, "c": 4.366, "beta": 100.46}, "sites": [["Ba", "2a", 0, 0, 0], ["Sb", "4i", 0.3399, 0, 0.518], ["F", "4i", 0.2313, 0, 1.1137], ["F", "4i", 0.4524, 0, 0.2225], ["F", "8j", 0.1234, 0.1975, 0.5347]], "relaxed_in": "r²SCAN+rVV10", "starting_structure": "a calculated one from the Alexandria database", "slab": {"atoms": 66, "thickness_A": 12.9, "surface_cell": {"a": 6.74, "b": 11.72, "gamma": 90.4}}}, "ground_state": {"method": "r²SCAN+rVV10", "program": "dft", "energy_above_hull_meV_per_atom": 43, "magnetic_order": "none"}, "notes_on_the_results": {"notes": ["More than 3.5 Å below the face, neighbouring atoms move 0.9 Å against each other as the slab relaxes, so it may no longer be a piece of this crystal. So its figures are unreliable, and none is given as a value.", "The remaining notes are on the crystal's structure and ground state.", "The crystal's relaxation moved far from the starting structure.", "The crystal's strongest bonds, judged by their lengths, formed layers before its relaxation, and now form a three-dimensional network."], "on_the_method": {"known_error": "None applies, since it gives no value."}}, "run_times": {"this_property": ["The learned potential PET-OMat, first guess at the structure, which DFT may not use (11 atoms): 6 s on 4 vCPUs (AMD EPYC).", "The learned potential PET-OMat, screening and relaxations of candidate slabs, 3 runs (at most 128 atoms): from 2.1 min (1 face) to 9.8 min (15 faces) on 16 vCPUs (AMD EPYC), summing to 15 min.", "r²SCAN+rVV10 relaxation in a fixed cell, 8 runs (cell with vacuum): from 22 s (33 atoms, 12 k-points, 6 steps) to 1.9 min (66 atoms, 6 k-points, 10 steps) on 16 vCPUs (Intel Xeon), summing to 7.7 min.", "r²SCAN+rVV10 single point, 7 runs: from 10 s (22 atoms, 36 k-points) to 53 s (66 atoms, 6 k-points, cell with vacuum) on 16 vCPUs (Intel Xeon), summing to 2.7 min.", "r²SCAN+rVV10 single point, 7 runs: from 8 s (11 atoms, 54 k-points) to 37 s (33 atoms, 4 k-points, cell with vacuum) on 4 vCPUs (Intel Xeon), summing to 2.8 min.", "r²SCAN+rVV10 single point with band energies, 2 runs (cell with vacuum): 38 s (33 atoms, 15 k-points, bands at 26 k-points) and 82 s (55 atoms, 9 k-points, bands at 20 k-points) on 16 vCPUs (Intel Xeon).", "r²SCAN+rVV10 single point with band energies, 2 runs (11 atoms, 36 k-points, bands at 1 k-point): 10 s each on 4 vCPUs (Intel Xeon).", "HSE06 single point with band energies (11 atoms, 36 k-points, bands at 4 k-points): 6 s on 16 vCPUs (AMD EPYC).", "HSE06 single point, 2 runs (cell with vacuum): 23 s (22 atoms, 6 k-points) and 39 s (33 atoms, 4 k-points) on 16 vCPUs (Intel Xeon).", "Together these used 7.9 vCPU-hours.", "These runs were for 6 cuts of its faces together."]}}